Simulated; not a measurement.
{"formula": "BiCuOSe", "space_group": "P4/nmm", "property": "Raman spectrum", "method": {"name": "harmonic modes at Γ, from force constants, Born charges and Raman tensors by perturbation theory in r²SCAN, with Placzek's formula for a powder's areas at 532 nm and 300 K, off resonance", "program": "The DFT code, with our own scripts for the modes, their symmetries and their areas", "known_error": "In our tests on 40 insulators, half of 110 measured Raman lines were met within 1.4%, and nine in ten within 7%."}, "notes": ["Strongest means of largest area. Widths aren't calculated, and a narrow line may stand taller.", "Only a few kinds of bond are examined in naming a mode's motion, so it may also stretch others.", "The vibrations are calculated without spin–orbit coupling, which can shift them with such heavy atoms.", "The remaining notes are on the crystal's structure and ground state.", "The ground state's two gaps alone don't show whether spin–orbit coupling has inverted the bands.", "r²SCAN puts Cu's and Ag's filled d levels too high, so such a compound's gap is typically 0.6 to 1.1 eV too narrow, and can close.", "With spin–orbit coupling a gap in r²SCAN is usually too narrow, unless the bands are inverted, so it needn't be nearer the real one than the gap without."], "caution": "Some of these results are doubtful; see the notes after them.", "structure": {"origin_choice": 2, "cell": {"a": 3.916, "c": 9.035}, "sites": [["Bi", "2c", 0.25, 0.25, 0.3612], ["Cu", "2a", 0.75, 0.25, 0], ["O", "2b", 0.75, 0.25, 0.5], ["Se", "2c", 0.25, 0.25, 0.8276]], "relaxed_in": "r²SCAN", "starting_structure": "a calculated one from the Materials Project"}, "values": {"lines_allowed_by_symmetry": 8, "strongest_line_cm-1": null, "strongest_line_percent_of_area": null, "strongest_line_efficiency_1e-9_per_cm_per_sr": null, "total_efficiency_1e-9_per_cm_per_sr": null, "lines": [{"frequency_cm-1": 61, "symmetry": "Eg", "area_percent_of_strongest": null, "kinetic_energy_and_motion": "Bi 79%"}, {"frequency_cm-1": 69, "symmetry": "Eg", "area_percent_of_strongest": null, "kinetic_energy_and_motion": "Cu 48%, Se 31%, Bi 21%"}, {"frequency_cm-1": 102, "symmetry": "B1g", "area_percent_of_strongest": null, "kinetic_energy_and_motion": "Cu 100%"}, {"frequency_cm-1": 148, "symmetry": "Eg", "area_percent_of_strongest": null, "kinetic_energy_and_motion": "Se 62%, Cu 37%"}, {"frequency_cm-1": 151, "symmetry": "A1g", "area_percent_of_strongest": null, "kinetic_energy_and_motion": "Bi 87%"}, {"frequency_cm-1": 177, "symmetry": "A1g", "area_percent_of_strongest": null, "kinetic_energy_and_motion": "Se 87%"}, {"frequency_cm-1": 354, "symmetry": "B1g", "area_percent_of_strongest": null, "kinetic_energy_and_motion": "O 100%; stretches Bi–O"}, {"frequency_cm-1": 419, "symmetry": "Eg", "area_percent_of_strongest": null, "kinetic_energy_and_motion": "O 100%; stretches Bi–O"}], "optical_modes_by_where_symmetry_allows_them": {"Raman": "2A1g + 2B1g + 4Eg", "infrared": "3A2u + 3Eu"}, "mean_electronic_permittivity": 12.93}, "ground_state": {"method": "r²SCAN", "program": "dft", "energy_above_hull_meV_per_atom": 0, "magnetic_order": "none"}, "notes_on_the_results": {"notes": ["In r²SCAN the least direct gap is only 0.63 eV, under our limit of 0.7 eV, below which a response of third order depends strongly on the gap, and may not be converged. So the lines' areas are unsettled, and nothing that rests on them counts as a value.", "By the unsettled areas, the line of largest area, at 177 cm⁻¹ and of symmetry A1g, has an efficiency of 35047 × 10⁻⁹ per cm and steradian, and 40% of the area of all the lines. Together, they have 88585 × 10⁻⁹ per cm and steradian.", "The line at 69 cm⁻¹ is 76% as strong as the strongest, so the calculation's error could make them change places.", "In the vibration at 177 cm⁻¹, with the largest move of an atom taken as 0.1 Å, the first-order changes of length include +0.06 Å for Cu–Se (2.50 Å long).", "With a least direct gap of only 0.63 eV in r²SCAN, the Raman strengths are rough, and in our test a gap of 1.2 eV gave ZnO the wrong strongest line. They grow fast as a gap narrows, so any error in the gap shows in them, and a laser of 2.33 eV that is near the real gap, or above it, gives other strengths, by resonance.", "A separate calculation of its harmonic spectrum, by frozen waves, found no imaginary mode at its own wavevectors."]}, "run_times": {"this_property": ["r²SCAN DFPT Γ-point phonons, permittivity and Born charges with their ground state (8 atoms, 256 k-points, 1,014-point k-mesh for the density and further k-points of its own for the field's response): 2.1 min on 4 vCPUs (AMD EPYC 9R45).", "r²SCAN DFPT Γ-point phonons with their ground state (8 atoms, 1,152 k-points): 6 s on one H100 GPU.", "r²SCAN DFPT Raman tensors and χ⁽²⁾ with their ground state (8 atoms, 108 k-points, 1,792-point k-mesh for the density and further k-points of its own for the field's response): 4.5 min on 16 vCPUs (AMD EPYC).", "Together these used 80 vCPU-minutes and 6 s of an H100."]}}